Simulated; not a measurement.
{"formula": "TlIn3Br8", "space_group": "C2/m", "property": "relaxed structure and formation energy", "method": {"name": "r²SCAN+rVV10", "program": "our DFT code"}, "notes": ["The values with spin–orbit coupling rest on a further run, with no atom moved. All the others leave it out. In our tests on six compounds, our DFT code and VASP differed by 0.01 eV per atom on average in the coupling's effect on the formation energy.", "The hull is built from a list of measured and predicted phases of these elements, in the same method. Most of those were relaxed by a learned potential and then loosely by DFT, which in a few left the potential's cell as it was.", "Without spin–orbit coupling, which lowers free atoms of Tl, Pb, Bi and Po, the cohesive energy is too high.", "A label such as In1 counts that element's sites, in the structure's order.", "The formation energy is relative to hcp Tl, fcc In and solid Br₂.", "Our list of phases has no other structure of this formula, so none was compared.", "Without spin–orbit coupling, the gap in r²SCAN+rVV10 of a halide of Tl or Pb is typically about 10% too narrow."], "caution": "Some of these results are doubtful; see the notes after them.", "values": {"formation_energy_eV_per_atom": -0.899, "energy_above_hull_meV_per_atom": 65, "cohesive_energy_eV_per_atom": 2.74, "band_gap_eV": 2.75, "gap_is_direct": false, "least_direct_gap_eV": 2.77, "density_g_per_cm3": 4.47, "volume_Å3_per_atom": 36.76, "magnetic_order": "none", "formation_energy_with_spin_orbit_eV_per_atom": -0.88, "band_gap_with_spin_orbit_eV": 2.72, "least_direct_gap_with_spin_orbit_eV": 2.73, "dimensions_of_bonding": 3, "is_polar": false, "nearest_neighbours_Å": {"In–Br": 2.52, "Tl–Br": 3.35}, "neighbours": {"Tl": "6 Br (2 at 3.35 and 4 at 3.36 Å)", "In1": "6 Br (2 at 3.32 and 4 at 3.34 Å)", "In2": "4 Br (2 at 2.52 and 2 at 2.53 Å) [InBr₄ tetrahedron, angles 106 to 123°]", "Br1": "2 In at 2.52 and 3.32 Å (127° apart)", "Br2": "1 In at 2.52 Å and 1 Tl at 3.35 Å (In–Br–Tl 127°)", "Br3": "2 In at 2.53 and 3.34 Å and 1 Tl at 3.36 Å"}, "lowest_mixture_of_other_formulas": [{"formula": "InBr3", "space_group": "C2/m", "share_of_atoms": 0.472, "formation_energy_eV_per_atom": -1.007, "structure_is_from": "the Materials Project"}, {"formula": "TlInBr3", "space_group": "P-3", "share_of_atoms": 0.417, "formation_energy_eV_per_atom": -0.956, "structure_is_by_analogy": true}, {"formula": "In7Br9", "space_group": "Pa-3", "share_of_atoms": 0.111, "formation_energy_eV_per_atom": -0.812, "structure_is_from": "the Materials Project"}], "energy_above_that_mixture_meV_per_atom": 65}, "structure": {"cell": {"a": 10.476, "b": 7.847, "c": 10.732, "beta": 89.94}, "sites": [["Tl", "2a", 0, 0, 0], ["In", "2c", 0, 0, 0.5], ["In", "4i", 0.4305, 0, 0.2506], ["Br", "4i", 0.314, 0, 0.4556], ["Br", "4i", 0.3165, 0, 0.0445], ["Br", "8j", 0.071, 0.2372, 0.251]], "relaxed_in": "r²SCAN+rVV10", "before_relaxation": {"source": "a calculated one from the Alexandria database", "space_group": "C2/m", "cell": {"a": 11.77, "b": 8.363, "c": 10.672, "beta": 90.41}, "sites": [["Tl", "2a", 0, 0, 0], ["In", "2c", 0, 0, 0.5], ["In", "4i", 0.3914, 0, 0.2479], ["Br", "4i", 0.278, 0, 0.4488], ["Br", "4i", 0.2856, 0, 0.0404], ["Br", "8j", 0.0201, 0.2513, 0.2525]]}}, "notes_on_the_results": {"notes": ["DFT reaches this structure both by itself and after a learned potential has taken the relaxation's first steps. No distortion of lower symmetry was looked for, except any that an order of spins or orbitals brings, so the crystal may be unstable against one.", "The crystal's relaxation moved far from the starting structure.", "Through its 6 Br, Tl shares edges with 2 In, and corners with 6 In. Through its 6 Br, In1 shares edges with 2 Tl, and corners with 6 In (In–Br–In 109 to 127°). Through its 4 Br, In2 shares corners with 3 Tl and 3 In (In–Br–In 109 to 127°).", "No moments survive from a start with parallel spins.", "The band gap is indirect, from a point near k = (0.35, 0.25, −0.19) to a point near k = (0.34, 0, −0.03). At their nearest, the two edges' k-points lie 0.22 Å⁻¹ apart. The least direct gap lies at a point near k = (0.33, 0, −0.17). Here k is in the reciprocal axes of the conventional cell."], "on_the_method": {"known_error": "On compounds with a large volume per atom in our tests, it missed measured formation enthalpies by 0.06 eV per atom and volumes by 1.7% on average. Its competing phases and elements may have used any of our builds. Put on one zero, their energies agreed within 0.13 meV per atom in nine of ten, but about one magnetic run in fifty ended in another state."}}, "run_times": {"relaxation_and_ground_state": ["The learned potential PET-MAD, first guess at the structure, which DFT may not use (12 atoms): 9 s on 4 vCPUs (AMD EPYC).", "Our DFT code, r²SCAN+rVV10 single point, 3 runs (12 atoms): from 10 s (16 k-points) to 22 s (24 k-points, spin-polarised) on 4 vCPUs (Intel Xeon), summing to 52 s.", "Our DFT code, r²SCAN+rVV10 relaxation, 4 runs (12 atoms): from 4 s (16 k-points, 4 steps) to 17 s (16 k-points, 7 steps) on 16 vCPUs, summing to 40 s.", "Our DFT code, r²SCAN+rVV10 single point with band energies, 3 runs (12 atoms, 30 k-points): from 10 s (bands at 44 k-points) to 14 s (bands at 42 k-points) on 16 vCPUs (Intel Xeon), summing to 34 s.", "Our DFT code, r²SCAN+rVV10+SOC single point with band energies (12 atoms, 16 k-points, bands at 13 k-points): 14 s on 16 vCPUs (Intel Xeon).", "Together these used 28 vCPU-minutes."]}}